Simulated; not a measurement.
{"formula": "Ba3AsP2", "space_group": "P-62m", "property": "refractive index and optical absorption", "method": {"name": "r²SCAN+rVV10 by independent particles, moved to HSE06's gap, without excitons, local fields, phonons or spin–orbit coupling", "program": "dft", "known_error": "In our tests on 54 crystals with direct gaps over 1.2 eV, it missed the refractive index measured below the gap by 3% on average, while Abbe numbers were about a quarter too high, and absorption near the edge was often only half the measured."}, "notes": ["Local fields, which are strong in a molecule or a molecular ion, would lower the index most along its bonds, and can halve the birefringence.", "The onsets share the error of HSE06's gap. In our tests on 150 semiconductors to which it gave 1 to 4 eV, HSE06 missed the measured gap by 0.3 eV on average, and was up to about 1 eV too narrow in ionic ones."], "caution": "The crystal's structure or ground state is in some doubt; see the notes after the results.", "structure": {"cell": {"a": 8.575, "c": 6.416}, "sites": [["Ba", "3f", 0.3094, 0, 0], ["Ba", "3g", 0.6349, 0, 0.5], ["As", "2e", 0, 0, 0.3091], ["P", "4h", "1/3", "2/3", 0.1799]], "relaxed_in": "r²SCAN+rVV10", "starting_structure": "a calculated one from the Open Quantum Materials Database"}, "values": {"refractive_index_at_long_wavelengths": 2.69, "electronic_permittivity": 7.23, "refractive_index_at_589_nm": 2.88, "refractive_index_at_589_nm_by_polarisation": {"across c": 2.82, "along c": 3.13}, "birefringence_at_long_wavelengths": 0.394, "birefringence_at_589_nm": 0.316, "abbe_number": null, "onset_of_direct_absorption_at_1_per_μm_eV": 1.72, "onset_above_band_gap_eV": 0.46, "onset_of_direct_absorption_at_10_per_μm_eV": 1.88, "direct_absorption_at_589_nm_per_μm": 20, "efficiency_of_an_ideal_solar_cell_0.5_μm_thick_by_direct_absorption_percent": 20.9}, "ground_state": {"method": "r²SCAN+rVV10", "program": "dft", "energy_above_hull_meV_per_atom": 24, "magnetic_order": "none"}, "notes_on_the_results": {"notes": ["Every transition is moved up by 0.47 eV, which makes the least direct gap 1.28 eV, as in HSE06. That is also its band gap, to within 0.02 eV.", "The transition across r²SCAN+rVV10's least direct gap, at A, is weak: its Kane energy 2|p|²/m is 0.04 eV, as a mean over polarisations (0.06 across c and 0.00 along c). That is summed over the 2 transitions within about 0.03 eV of the lowest. The first transition at that point whose mean Kane energy is 1 eV or more lies 2.24 eV higher.", "Direct absorption that is under 1 per μm, but can still matter in a thick piece, begins at the least direct gap of 1.28 eV.", "Some polarisation reaches 1 per μm at 1.68 eV, and at 1.80 eV all of them do, a spread of 0.12 eV. By axis, it is first reached at 1.80 eV across c and 1.68 eV along c.", "Up to 8 eV, the mean ε₂, smoothed by 0.1 eV, has peaks of 4.9 at 2.1 eV and 11 at 4.8 eV.", "Light of 589 nm lies above the direct gap, so the index there is the real part of a complex one, which we haven't tested and which can change fast with the wavelength. The mean index doesn't rise from 656 nm to 486, where it is 3.42 and 2.60, so it has no Abbe number.", "Sunlight (AM1.5G) offers 37.3 mA/cm² above the band gap of 1.26 eV, of which a film 500 nm thick on a mirror, with no reflection at its front, absorbs 24.0. With only the radiative loss of a perfect absorber with that gap, a film's efficiency would be 20.9%.", "The remaining notes are on the crystal's structure and ground state.", "At its size, the gap in r²SCAN+rVV10 is typically 20 to 40% too narrow, by our tests, and can be under half the real one."]}, "run_times": {"this_property": ["HSE06 single point with band energies (12 atoms, 80 k-points, bands at 5 k-points): 54 s on 16 vCPUs (AMD EPYC).", "r²SCAN+rVV10 single point with independent-particle optics, 2 runs (12 atoms, 96 k-points): 65 s (1 k-point for the optics, 51 empty bands) and 18 min (101 empty bands, k·p interpolation between the k-points) on 4 vCPUs (AMD EPYC).", "Together these used 93 vCPU-minutes."]}}